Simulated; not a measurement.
{"fragment": "N2", "formula": "N2", "covered_by": "O*, 12 in the cell, or 10.7 a nm²", "face": "Mo(110)", "about": "Part of a network of reactions for the thermal atomic layer deposition of Mo on itself. The slab was cut from the crystal at rev-vdW-DF2's lattice (a = 3.149 Å), and is 6.7 Å thick, with its lowest 50% of atoms held. In rev-vdW-DF2's tests of this slab with Cl, CO and an adatom, a finer k-mesh than the energies' moved an energy of adsorption by up to 0.03 eV (1.5%), a wider cell (where the site was the same) by 0.02 eV (0.8%), and more held layers by 0.02 eV (0.9%), where the percentages are of those energies' mean size. ", "method": "Plane-wave PAW DFT in our DFT code. rev-vdW-DF2 made the structures and vibrations, from starts that learned potentials proposed, and r²SCAN+rVV10, optB88-vdW and RPBE are single points on those structures. optB88-vdW is close kin to rev-vdW-DF2, so their agreement shows little. RPBE has no dispersion, so it binds large fragments too weakly, to the slab and to each other. A star marks what is adsorbed. Energies are electronic, with no zero-point energy unless they say so. PET-MAD ran with D3 dispersion. The slab is Mo64, with its lowest 32 atoms held, in a cell of 1.12 nm² by 22.5 Å, with a dipole correction. Its k-mesh is 2×2 shifted for structures and 3×3 for energies, which are extrapolated from a Gaussian smearing of 0.2 eV. Each energy had a search for lower electronic states. rev-vdW-DF2's also tested for a magnet, and the other methods have spin only where it found one. In a bond or a structure the slab's atoms are marked (s) and the layer's (l), and z is from the slab's highest atom under the layer alone. Atoms count as bonded within 1.22 times the sum of their covalent radii plus 0.1 Å, and hollows of different stacking aren't told apart. Wavenumbers are with the slab held still, so by the reduced mass the stretch of a bond to one of its atoms is too low, by up to about half where that atom is much the lighter. The layer is held still too, so the stretch of a heavy atom's bond to one of its light atoms can be several times too low. The layer's copies are spectators, and whatever the equation names is added to them. Every structure has that same count, which stay whole on the slab but are arranged anew, and its energy is taken against the layer alone, as its own search arranged it, which needn't be the lowest way. What is added can squeeze the spectators into the rest of a small cell, which can cost more than on a wide face at this coverage. Only a metal atom that is added, bare or in a complex, may bond to spectators, and not if one of its ligands is their like. Any other bond to one counts as another species, and so as another step. Whether such a layer would form, or last at a process's temperature, isn't tested here.", "the_layer_alone_in_rev-vdW-DF2": {"copies_by_their_bonds": {"O to 3 Mo": 11, "O to 4 Mo": 1}}, "known_errors": ["Against 9 binding energies of H, O and small molecules on Ru, Rh and Ir, derived from measurements, the mean absolute error was 0.33 eV (29% of the mean size) in rev-vdW-DF2, 0.49 (43%) in r²SCAN+rVV10, 0.33 (29%) in optB88-vdW and 0.29 (25%) in RPBE. In rev-vdW-DF2, all of them were too strong. RPBE's error is mostly that of NH₃ and two alkanes, which it binds too weakly or not at all. In rev-vdW-DF2, 7 differences between them of over 0.2 eV (0.61 on average) were 25% off, and 100% had the right sign. So rev-vdW-DF2 missed our pass mark (0.2 eV and 25%, with differences under 50% off and 85% right in sign). Trends between faces are barely tested. No measured case had a halogen, a precursor or a large ligand, or was on Mo or a compound.", "That check is of clean faces. Among spectators only two values were checked, water's binding among O on Ru and CO's barrier to burning among O on Rh (with 0.44 of a layer, against the measured 0.5), and the mean absolute error was 0.18 eV (20% of the mean size) in rev-vdW-DF2, 0.33 (37%) in r²SCAN+rVV10, 0.18 (21%) in optB88-vdW and 0.27 (30%) in RPBE. These are too few for a pass.", "A lower arrangement may exist. A fragment that is no step's reactant has seldom had such a start.", "Of 161 random states and tops on covered faces, a search twice as long from another seed found one lower by over 0.1 eV for 29 (18%), by 1.12 eV at most, and only a higher one for 25. It found one for 1 of the 2 that had none.", "In 14 random cases with no spin in the narrower cells, VASP's r²SCAN+rVV10 gave the saddles' heights over their two ends within 0.008 eV of this program's on average (1.0% of their mean size), and 0.04 eV at worst."], "search": "The learned potential PET-MAD relaxed 56 starts, and then 48 changes to the lowest. Another learned potential relaxed the lowest again. DFT relaxed 5 of the proposed structures.", "reaction": "N2(g) → N2*", "its_energy_eV": {"covered": {"rev-vdW-DF2": -0.68, "r²SCAN+rVV10": -0.72, "optB88-vdW": -0.67, "RPBE": -0.26, "range": "0.46 eV, 79% of their mean size (0.05 eV without RPBE)", "signs": "agree"}, "clean": {"rev-vdW-DF2": -1.61, "r²SCAN+rVV10": -1.8, "optB88-vdW": -1.5, "RPBE": -0.78}}, "rise_from_the_clean_face_eV": {"rev-vdW-DF2": 0.93, "r²SCAN+rVV10": 1.08, "optB88-vdW": 0.83, "RPBE": 0.52, "range": "0.56 eV, 67% of their mean size (0.25 eV without RPBE)", "signs": "agree"}, "in_rev-vdW-DF2": {"bonded": "N to 1 Mo", "bonded_on_the_clean_face": "N to 3 Mo (×2)", "bonds_to_the_slab_Å": {"N1–Mo(s)": [2.12]}, "own_bonds_Å": {"N1–N2": 1.12}, "bader_charge_e": -0.21, "bader_charges_e": {"N1": -0.31, "N2": 0.1}, "work_function_eV": {"the_layer_alone": 5.94, "with_it": 6.05}, "wavenumbers_cm-1": "60 65 274 300 323 2145", "to_the_nearest_spectators_Å": ["N1–O(l) 2.96", "N1–O(l) 3.55", "N1–O(l) 3.56"], "structure_Å": "N1 0.00 0.00 1.93; N2 0.03 -0.01 3.05; Mo(s) -0.06 0.02 -0.19; O(l) -2.32 1.63 1.09; O(l) 2.91 1.82 1.04; O(l) -0.65 -3.39 1.06"}, "run_times": ["a search for a fragment's layers with the learned potential PET-MAD (89 atoms): 1,288 s on 16 vCPUs (AMD EPYC).", "anneals by molecular dynamics, and relaxations with a learned potential, and not DFT (76 atoms): 125 s on one shared H100.", "relaxations with a learned potential, and not DFT, 2 runs (76 to 78 atoms): 1 to 2 s each on one shared H100.", "rev-vdW-DF2 relaxation of a slab in our DFT code, 10 runs (76 to 78 atoms): 40 to 308 s each on 16 vCPUs (AMD EPYC, Intel Xeon).", "rev-vdW-DF2 single point on a slab in our DFT code, with a search for lower electronic states, 3 runs (76 to 78 atoms): 17 to 600 s each on 16 vCPUs (AMD EPYC, Intel Xeon).", "a search for a fragment's poses with the learned potential PET-MAD (66 atoms): 85 s on 16 vCPUs (AMD EPYC).", "a search for a fragment's poses among spectators with the learned potential PET-MAD (78 atoms): 199 s on 16 vCPUs (AMD EPYC).", "r²SCAN+rVV10 single point on a slab in our DFT code, with a search for lower electronic states, 2 runs (76 to 78 atoms): 117 to 239 s each on 16 vCPUs (AMD EPYC, Intel Xeon).", "optB88-vdW single point on a slab in our DFT code, with a search for lower electronic states, 2 runs (76 to 78 atoms): 35 to 92 s each on 16 vCPUs (AMD EPYC, Intel Xeon).", "RPBE single point on a slab in our DFT code, with a search for lower electronic states, 2 runs (76 to 78 atoms): 31 to 58 s each on 16 vCPUs (AMD EPYC).", "rev-vdW-DF2 force constants of an adsorbate by finite differences in our DFT code (78 atoms): 269 s on 16 vCPUs (Intel Xeon)."]}